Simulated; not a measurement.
{"material": "amorphous Si₃₄Se₆₆", "family": "infrared chalcogenide glasses", "design": {"base": "Se", "second": "Si", "second_percent": 34, "third": null, "third_percent": 0, "fourth": null, "fourth_percent": 0}, "nominal_atomic_percent": {"Se": 66.0, "Si": 34.0}, "method": "One cell of this glass, which learned potentials quenched from the melt and DFT then relaxed. One cell's values scatter about the glass's. The melts were cooled under a load, which was chosen to bring six trial glasses near their measured densities. So fast a quench leaves more disorder than a real glass has, and the composition may really crystallise or unmix. VASP then calculated the cells in r²SCAN+rVV10 at one k-point, without spin. A cell counts as relaxed if no force is over 0.15 eV/Å. A learned potential proposes how the ions follow a strain or a field, and directions in which it slides are pinned. That can leave one cell's modulus a fifth too high. The moduli are Voigt's averages, an upper bound. Neighbours are counted within 0.4 Å of the sum of their covalent radii but not across four-membered rings, and their means are over the atoms. The mean bond length averages each kind of bond's median. The formation energy is from the elements' crystals and molecules, whose runs had their own cutoff and k-meshes, with no correction. The electrons' responses are plain r²SCAN's. The spectrum is of independent electrons on a finer mesh, with the empty bands raised by HSE06's shift. Tauc's line is fitted where α is 100,000 to 400,000 per cm. The index is at 1550 nm, from that spectrum alone. The index leaves out the defects' absorption, below the Tauc gap or under 0.25 eV in r²SCAN. A nearly gapless cell's index can be a fifth from the others'.", "check_against_measurements": {"summary": "Against measurements on chalcogenide films and glasses, this method's mean error, and its root-mean-square error in a change, were: density 3% low and 4% (32 cases, and 1 with no value); Young's modulus 14% low and 20% (32 cases); index 7% high and 11% (18 cases); dielectric constant κ 4% high and 24% (8 cases, and 2 with no value); Tauc gap 22% low and 29% (27 cases). Over amorphous materials of all sorts, they were 1% high and 2% for 50 bond lengths, and 1% high and 13% for 53 coordination numbers. Between like materials the Tauc gap did no better than predicting no change. There were too few cases to judge dielectric constant κ. No formation energy or thermal conductivity was compared.", "properties": {"density": {"bar": "met", "least_change_taken_as_resolved": "10%"}, "Young's modulus": {"bar": "missed, with an error in a change of 20%, against a bar of 13% and 44% for predicting no change", "least_change_taken_as_resolved": "22%"}, "refractive index": {"bar": "missed, with an error in a change of 11%, against a bar of 3.5% and 22% for predicting no change", "least_change_taken_as_resolved": "13%"}, "mean bond length": {"bar": "missed, with an error in a change of 2.7% among films, against a bar of 2% and 22% for predicting no change", "least_change_taken_as_resolved": "4%"}, "mean coordination number": {"bar": "missed, with an error in a change of 13% (15% among films), against a bar of 10% and 69% for predicting no change", "least_change_taken_as_resolved": "17%"}}, "failed": {"Tauc gap, between like materials": "an error in a change of 29%, against a bar of 9% and 24% for predicting no change"}}, "atoms_in_the_cell": {"Se": 66, "Si": 34}, "density_g_per_cm3": 3.258, "youngs_modulus_gpa": 13.033, "mean_coordination": 2.68, "mean_bond_length_angstrom": 2.291, "formation_energy_ev_per_atom": -0.403, "static_dielectric_constant": 5.852, "refractive_index": 2.105, "tauc_gap_ev": 2.666, "bulk_modulus_gpa": 10.295, "shear_modulus_gpa": 5.055, "electronic_dielectric_constant": 4.478, "hse06_gap_between_levels_at_gamma_ev": 2.385, "failures": [], "structure_from_the_learned_potential": {"cubic_cell_side_angstrom": 14.627, "positions_angstrom": {"Se": [[6.974, 12.779, 2.109], [13.734, 11.666, 3.521], [10.23, 11.631, 10.026], [3.712, 9.661, 10.961], [13.948, 13.957, 1.082], [8.492, 4.533, 2.525], [5.497, 3.612, 11.664], [0.879, 8.242, 12.429], [0.817, 8.23, 8.588], [2.412, 1.353, 0.143], [5.622, 0.133, 7.461], [9.299, 10.249, 0.167], [10.531, 5.497, 10.586], [4.961, 6.973, 12.876], [5.732, 0.757, 14.194], [8.211, 4.993, 13.385], [5.607, 12.445, 10.424], [8.566, 1.504, 11.594], [2.402, 13.668, 3.375], [12.647, 12.659, 7.313], [3.292, 11.749, 7.793], [9.3, 9.288, 3.78], [5.877, 6.441, 8.553], [14.016, 11.12, 10.174], [8.651, 4.463, 9.636], [10.995, 6.782, 1.571], [12.708, 14.564, 10.668], [1.537, 8.963, 4.157], [1.173, 13.433, 12.501], [2.532, 1.854, 6.051], [11.657, 0.603, 4.687], [0.669, 4.629, 7.263], [13.954, 8.852, 1.017], [11.648, 8.454, 11.459], [10.09, 0.264, 8.239], [3.313, 7.648, 1.383], [9.359, 1.881, 0.468], [4.245, 3.573, 8.537], [10.583, 13.366, 1.81], [9.5, 8.019, 7.997], [6.348, 9.952, 7.75], [6.937, 7.134, 4.946], [11.977, 3.137, 2.095], [7.301, 3.869, 6.15], [12.377, 11.721, 13.162], [5.347, 10.351, 14.391], [7.124, 7.307, 1.217], [4.452, 1.844, 3.121], [4.686, 10.423, 3.587], [12.74, 8.37, 4.726], [0.092, 5.672, 2.716], [13.972, 5.231, 10.53], [1.851, 4.657, 13.438], [13.125, 5.525, 13.867], [7.8, 8.298, 11.027], [0.64, 2.173, 3.464], [2.805, 0.356, 9.598], [3.816, 5.529, 5.446], [4.92, 4.37, 0.736], [7.966, 0.951, 3.953], [10.468, 5.874, 5.196], [8.54, 13.215, 13.273], [13.764, 1.942, 13.12], [9.316, 12.652, 5.34], [1.921, 11.083, 0.886], [2.886, 5.993, 10.243]], "Si": [[3.821, 1.444, 7.874], [7.359, 8.181, 8.778], [11.49, 13.356, 9.157], [0.767, 12.569, 2.202], [4.745, 10.712, 9.191], [9.856, 7.675, 10.239], [0.941, 5.978, 9.056], [5.73, 2.29, 1.266], [14.126, 9.439, 3.235], [7.915, 2.362, 2.162], [14.08, 3.523, 2.036], [5.934, 4.978, 13.42], [11.964, 10.688, 11.15], [7.969, 0.765, 13.681], [0.008, 3.656, 14.386], [8.3, 5.292, 4.676], [4.338, 13.484, 8.859], [8.063, 9.292, 1.834], [2.878, 9.625, 2.428], [2.377, 1.127, 2.428], [5.927, 5.708, 6.377], [7.781, 3.642, 11.592], [8.794, 12.412, 0.763], [2.105, 8.129, 10.467], [2.837, 3.991, 6.798], [13.268, 6.709, 1.357], [10.841, 7.58, 3.696], [0.354, 6.025, 12.425], [5.217, 8.125, 0.2], [13.755, 12.805, 11.689], [6.181, 10.685, 1.88], [0.484, 0.348, 14.059], [10.956, 13.866, 6.376], [9.823, 14.229, 3.775]]}}, "structure_relaxed_by_dft": {"cubic_cell_side_angstrom": 14.649, "positions_angstrom": {"Se": [[6.973, 12.801, 2.134], [13.749, 11.686, 3.504], [10.244, 11.647, 10.093], [3.832, 9.634, 10.947], [13.953, 14.0, 1.07], [8.565, 4.516, 2.525], [5.452, 3.625, 11.71], [0.998, 8.285, 12.463], [0.952, 8.244, 8.578], [2.365, 1.449, 0.143], [5.645, 0.104, 7.433], [9.328, 10.291, 0.196], [10.508, 5.491, 10.645], [4.954, 6.969, 12.911], [5.717, 0.779, 14.23], [8.205, 5.014, 13.377], [5.694, 12.437, 10.398], [8.532, 1.513, 11.607], [2.388, 13.724, 3.327], [12.632, 12.641, 7.351], [3.326, 11.739, 7.803], [9.271, 9.266, 3.771], [5.895, 6.45, 8.559], [14.028, 11.102, 10.221], [8.66, 4.445, 9.655], [10.993, 6.774, 1.539], [12.752, 14.569, 10.681], [1.505, 8.97, 4.13], [1.172, 13.472, 12.532], [2.539, 1.825, 6.104], [11.683, 0.588, 4.732], [0.705, 4.545, 7.369], [13.908, 8.881, 0.978], [11.591, 8.476, 11.576], [10.074, 0.225, 8.276], [3.27, 7.677, 1.347], [9.319, 1.88, 0.464], [4.323, 3.55, 8.544], [10.591, 13.434, 1.809], [9.554, 7.996, 8.053], [6.395, 9.942, 7.71], [6.914, 7.147, 4.929], [12.01, 3.09, 1.98], [7.288, 3.875, 6.127], [12.423, 11.727, 13.226], [5.352, 10.36, 14.417], [7.127, 7.32, 1.208], [4.457, 1.824, 3.125], [4.666, 10.436, 3.581], [12.729, 8.404, 4.693], [0.045, 5.702, 2.716], [13.984, 5.366, 10.547], [1.884, 4.665, 13.399], [13.186, 5.536, 13.872], [7.77, 8.322, 11.024], [0.697, 2.306, 3.495], [2.868, 0.325, 9.63], [3.806, 5.531, 5.485], [4.925, 4.386, 0.775], [7.982, 0.96, 3.972], [10.457, 5.91, 5.188], [8.522, 13.235, 13.31], [13.789, 1.98, 13.13], [9.315, 12.683, 5.344], [1.898, 11.102, 0.874], [2.925, 5.95, 10.28]], "Si": [[3.864, 1.424, 7.902], [7.389, 8.181, 8.766], [11.495, 13.362, 9.202], [0.75, 12.603, 2.179], [4.811, 10.705, 9.166], [9.841, 7.674, 10.303], [0.991, 5.992, 9.083], [5.734, 2.299, 1.285], [14.116, 9.457, 3.192], [7.906, 2.362, 2.175], [14.089, 3.554, 2.031], [5.924, 4.98, 13.466], [11.974, 10.693, 11.22], [7.945, 0.762, 13.693], [0.071, 3.659, 14.419], [8.29, 5.306, 4.652], [4.39, 13.478, 8.859], [8.058, 9.309, 1.823], [2.856, 9.648, 2.413], [2.356, 1.182, 2.433], [5.929, 5.723, 6.381], [7.742, 3.648, 11.609], [8.799, 12.457, 0.783], [2.201, 8.113, 10.486], [2.87, 3.973, 6.837], [13.267, 6.724, 1.327], [10.84, 7.584, 3.662], [0.391, 6.084, 12.448], [5.203, 8.131, 0.204], [13.782, 12.809, 11.724], [6.185, 10.702, 1.889], [0.468, 0.377, 14.068], [10.96, 13.866, 6.408], [9.841, 14.265, 3.79]]}}, "run_times": ["melt and quench on a learned NEP in LAMMPS, and an anneal on PET-MAD-S 1.6, 6 runs (100 atoms): 1,367 to 1,681 s each on 4 vCPUs (AMD EPYC).", "r²SCAN+rVV10 relaxation in VASP, 6 runs (100 atoms): 370 to 2,430 s each on 16 vCPUs (AMD EPYC).", "r²SCAN response to a field in VASP, 4 runs (100 atoms): 1,634 to 2,704 s each on 16 vCPUs (AMD EPYC).", "r²SCAN+rVV10 force constants in VASP, 4 runs (100 atoms): 497 to 1,230 s each on 16 vCPUs (AMD EPYC, Intel Xeon).", "r²SCAN+rVV10 elastic constants in VASP, with no result: 2,352 s on 16 vCPUs (Intel Xeon).", "HSE06 levels in VASP, 4 runs (100 atoms): 135 to 202 s each on 16 vCPUs (AMD EPYC, Intel Xeon).", "r²SCAN optical spectrum in VASP, 4 runs (100 atoms): 536 to 813 s each on 16 vCPUs (AMD EPYC).", "r²SCAN+rVV10 elastic constants in VASP, 5 runs (100 atoms): 710 to 1,580 s each on 16 vCPUs (AMD EPYC, Intel Xeon)."]}